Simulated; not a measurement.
{"formula": "Y11Co4Al9", "space_group": "Cmmm", "property": "orbital make-up of the electronic states", "method": {"name": "r²SCAN, with Löwdin's projections of the states", "program": "our DFT code", "known_error": "In our tests on 61 crystals, our DFT code and VASP agreed within 0.05 eV on a centre and 1 point on a share nine times in ten, but another choice of orbitals often changes a share by 10 to 60% of itself, and typically moves a centre by 0.1 eV, or by 0.3 for an early metal's d and 0.7 for a metal's p."}, "notes": ["Our DFT code projects the states on free atoms' orbitals, made orthogonal by Löwdin's method, and our own script averages over energy, so counts and shares are approximate.", "A shell's centre is the mean energy of the middle 80% of its filled states, over all its element's atoms, and its marks are the means around their 10% and 90% points. Its count includes its share of the bonds, so a formally empty shell has one too.", "Energies are from the Fermi level, and states are counted down to −12 eV, or −17 for Y 4d and Al 3p. A shell may have gaps between its marks, so its centre is a mean and needn't be a level. Weight in a distant band can pull a mark far out, and the centre too.", "Densities of states are of both spins, and are converged to about 5%, except beside narrow peaks and in dips. Those at the Fermi level are averaged over about 0.1 eV, so beside a steep edge they take in its tail.", "The rest of the states lies in shells that aren't named, such as most elements' outer s, or in no orbital, as between the atoms. Most metals' empty p shells aren't projected on, so their neighbours' counts and shares take in part of that weight.", "The d shell of Y is wide enough to take in part of the neighbours' states, so its weight in the filled states and at the Fermi level can be too high.", "The remaining notes are on the crystal's structure and ground state.", "r²SCAN puts the magnetic metals Cr, Fe and Co too low in energy beside many of their compounds, so one that has been made can seem unstable, most of all where that element is among its competing phases.", "r²SCAN can give a metal moments that are too large, or that the real one lacks, and can choose the wrong order."], "caution": "The crystal's structure or ground state is in some doubt; see the notes after the results.", "structure": {"cell": {"a": 13.981, "b": 20.946, "c": 3.55}, "sites": [["Y", "2a", 0, 0, 0], ["Y", "4g", 0.3101, 0, 0], ["Y", "4i", 0, 0.165, 0], ["Y", "4i", 0, 0.3756, 0], ["Y", "8p", 0.2419, 0.1712, 0], ["Co", "8q", 0.1568, 0.3983, 0.5], ["Al", "2c", 0.5, 0, 0.5], ["Al", "8q", 0.0995, 0.2701, 0.5], ["Al", "8q", 0.1531, 0.068, 0.5]], "relaxed_in": "r²SCAN", "starting_structure": "a calculated one from the Alexandria database"}, "values": {"filled_shells": {"Y 4d": {"electrons_per_atom": 2.2, "centre_eV": -1.86, "lower_mark_eV": -4.6, "upper_mark_eV": -0.4}, "Co 3d": {"electrons_per_atom": 7.9, "centre_eV": -1.66, "lower_mark_eV": -2.6, "upper_mark_eV": -0.6}, "Al 3p": {"electrons_per_atom": 2.3, "centre_eV": -2.03, "lower_mark_eV": -4.7, "upper_mark_eV": -0.5}}, "states_at_the_fermi_level_per_eV_per_atom": 0.5, "mean_states_per_eV_per_atom_in_ranges_from_the_fermi_level": {"−1.5 to 0 eV": 0.95, "−0.3 to 0 eV": 0.62, "0 to 0.3 eV": 0.46, "0 to 1.5 eV": 0.56}, "shares_at_the_fermi_level_percent": {"Y 4d": 47, "Co 3d": 22, "Al 3p": 22, "the rest": 9}, "states_at_the_fermi_level_per_eV_per_atom_of_its_element": {"Y 4d": 0.52, "Co 3d": 0.66, "Al 3p": 0.29}}, "ground_state": {"method": "r²SCAN", "program": "our DFT code", "energy_above_hull_meV_per_atom": 23, "magnetic_order": "antiferromagnetic", "kind_of_order_is_decided_in_this_method": false}, "notes_on_the_results": {"notes": ["Within 1.5 eV of the Fermi level the density of states, per eV and atom and averaged over about 0.1 eV, is highest (1.31) at −1.40 eV. It stays above half of that from −2.93 to −0.23 eV, which reaches beyond those 1.5 eV. Within 1.5 eV of the Fermi level it is lowest (0.47) at +0.10 eV.", "The remaining notes are on the crystal's structure and ground state.", "The magnetic order is undecided, since the lowest states are too close to rank with confidence."]}, "run_times": {"this_property": ["Our DFT code, r²SCAN single point with density of states (24 atoms, 90 k-points, 684-point k-mesh for the density of states, spin-polarised): 11 min on 16 vCPUs (Intel Xeon)."]}}